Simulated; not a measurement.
{"formula": "KBr2F11", "space_group": "I4/mcm", "property": "electric field gradients and quadrupole couplings", "method": {"name": "r²SCAN", "program": "dft", "known_error": "In our tests on 74 crystals, 83 quadrupole couplings of various elements lay typically 10% from the measured ones, and within 25% four times in five, though small ones can be far off."}, "notes": ["The gradients are for atoms at rest. Vzz is the tensor's principal value of largest size. A coupling is the size of eQVzz/h, for the isotope's tabulated quadrupole moment Q (Stone, IAEA, INDC(NDS)-0833, 2021). A site's number counts its element's sites in the structure's order.", "The remaining notes are on the crystal's structure and ground state.", "The gap of a halide in r²SCAN is typically 25 to 35% too narrow, by our tests."], "structure": {"cell": {"a": 9.53, "c": 10.831}, "sites": [["K", "4a", 0, 0, 0.25], ["Br", "8h", 0.1621, 0.6621, 0], ["F", "4d", 0, 0.5, 0], ["F", "8h", 0.2917, 0.7917, 0], ["F", "32m", 0.0747, 0.2323, 0.3801]], "relaxed_in": "r²SCAN", "starting_structure": "a calculated one from the Alexandria database"}, "values": {"sites": {"K": {"Vzz_1e21_V_per_m2": 0.67, "asymmetry": 0.0, "isotope": "39K", "quadrupole_coupling_size_MHz": 0.972, "highest_NQR_line_MHz": 0.486}, "Br": {"Vzz_1e21_V_per_m2": -12.5, "asymmetry": 0.03, "Vzz_axis": "at right angles to c (towards a neighbouring F)", "isotope": "79Br", "quadrupole_coupling_size_MHz": 93.6, "highest_NQR_line_MHz": 46.8}, "F1": {"Vzz_1e21_V_per_m2": 16.0, "asymmetry": 0.0}, "F2": {"Vzz_1e21_V_per_m2": 30.7, "asymmetry": 0.0}, "F3": {"Vzz_1e21_V_per_m2": 21.8, "asymmetry": 0.01}}}, "ground_state": {"method": "r²SCAN", "program": "dft", "energy_above_hull_meV_per_atom": 11, "magnetic_order": "none"}, "notes_on_the_results": {"notes": ["Among the atoms of Br, Vzz lies along 2 different directions.", "By Löwdin's projections, Br's p orbital along the axis of Vzz holds 0.97 electrons, and the two across it 0.88 each on average. These counts move charge from anions to cations, so they compare only between sites with like neighbours, and to about 0.03 electron. In our tests an imbalance of under 0.2 electron followed the gradient poorly."]}, "run_times": {"this_property": ["r²SCAN single point with electric field gradients (28 atoms, 5×5×5 k-mesh): 5 s on 16 vCPUs (AMD EPYC).", "r²SCAN single point (28 atoms, 5×5×5 k-mesh): 16 s on 16 vCPUs (Intel Xeon).", "Together these used 5.6 vCPU-minutes."]}}